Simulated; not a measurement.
{"formula": "MgCo6P4", "space_group": "P-6m2", "property": "shifts of the vibrations at Γ with pressure", "method": {"name": "harmonic modes at Γ, from force constants by displacements in r²SCAN, in cells with 2% less and more volume, with the shape and atoms relaxed, in the same magnetic order", "program": "The DFT code, with our own scripts for the modes and their slopes", "known_error": "In our only test on a metal, Sb, the slope was nearly twice the measured one, while in 14 insulators without moments, half of 62 measured slopes, all under 10 cm⁻¹ per GPa, were met within 0.4."}, "notes": ["A Grüneisen parameter is −d ln ν/d ln V, and a slope is that times the frequency over the bulk modulus, both at zero pressure and 0 K.", "In our tests, two codes' Grüneisen parameters differed by up to 0.15 for lines above 170 cm⁻¹, and mostly by up to 0.4 for those from 90 to 150, and none under 90 was compared. For a line near 90 cm⁻¹ that pressure softens fast, they were −5.9 and −4.4.", "In our tests on 20 non-magnetic metals in r²SCAN, 1.5 times the k-points along each axis changed the highest line's Grüneisen parameter by 3% or less in 18, and by 10 and 14% in the other two.", "The k-points can move a metal's low modes far: in our tests a denser mesh raised one by half in one metal, and made a large imaginary one real in another."], "caution": "Some of these results are doubtful; see the notes after them.", "values": {"highest_mode_slope_cm-1_per_GPa": 4.1, "highest_mode_gruneisen_parameter": 1.89, "least_gruneisen_parameter_of_modes_from_50_cm-1": 1.15, "modes": [{"frequency_cm-1": 120, "symmetry": "A2′", "allowed_in": "neither Raman nor infrared", "gruneisen_parameter": 3.8, "slope_cm-1_per_GPa": 2.2, "kinetic_energy_and_motion": "Co 99%"}, {"frequency_cm-1": 166, "symmetry": "E″", "allowed_in": "Raman", "gruneisen_parameter": 2.3, "slope_cm-1_per_GPa": 1.8, "kinetic_energy_and_motion": "Co 95%"}, {"frequency_cm-1": 193, "symmetry": "E′", "allowed_in": "Raman and infrared", "gruneisen_parameter": 1.54, "slope_cm-1_per_GPa": 1.4, "kinetic_energy_and_motion": "Mg 40%, P 32%, Co 28%"}, {"frequency_cm-1": 199, "symmetry": "E′", "allowed_in": "Raman and infrared", "gruneisen_parameter": 2.01, "slope_cm-1_per_GPa": 1.9, "kinetic_energy_and_motion": "Co 77%, Mg 22%"}, {"frequency_cm-1": 220, "symmetry": "A2′", "allowed_in": "neither Raman nor infrared", "gruneisen_parameter": 1.15, "slope_cm-1_per_GPa": 1.2, "kinetic_energy_and_motion": "Co 71%, P 29%"}, {"frequency_cm-1": 223, "symmetry": "E″", "allowed_in": "Raman", "gruneisen_parameter": 1.94, "slope_cm-1_per_GPa": 2.1, "kinetic_energy_and_motion": "Co 93%"}, {"frequency_cm-1": 228, "symmetry": "A2″", "allowed_in": "infrared", "gruneisen_parameter": 1.68, "slope_cm-1_per_GPa": 1.8, "kinetic_energy_and_motion": "Mg 56%, Co 28%, P 15%"}, {"frequency_cm-1": 246, "symmetry": "A2″", "allowed_in": "infrared", "gruneisen_parameter": 1.71, "slope_cm-1_per_GPa": 2.0, "kinetic_energy_and_motion": "Co 62%, Mg 30%"}, {"frequency_cm-1": 250, "symmetry": "E′", "allowed_in": "Raman and infrared", "gruneisen_parameter": 1.93, "slope_cm-1_per_GPa": 2.3, "kinetic_energy_and_motion": "Co 97%"}, {"frequency_cm-1": 275, "symmetry": "E′", "allowed_in": "Raman and infrared", "gruneisen_parameter": 1.54, "slope_cm-1_per_GPa": 2.0, "kinetic_energy_and_motion": "Co 64%, Mg 19%, P 16%"}, {"frequency_cm-1": 293, "symmetry": "A1′", "allowed_in": "Raman", "gruneisen_parameter": 1.84, "slope_cm-1_per_GPa": 2.6, "kinetic_energy_and_motion": "Co 100%"}, {"frequency_cm-1": 307, "symmetry": "A1′", "allowed_in": "Raman", "gruneisen_parameter": 1.8, "slope_cm-1_per_GPa": 2.6, "kinetic_energy_and_motion": "Co 100%"}, {"frequency_cm-1": 322, "symmetry": "E″", "allowed_in": "Raman", "gruneisen_parameter": 1.81, "slope_cm-1_per_GPa": 2.8, "kinetic_energy_and_motion": "P 88%; stretches Co–P"}, {"frequency_cm-1": 348, "symmetry": "E′", "allowed_in": "Raman and infrared", "gruneisen_parameter": 1.86, "slope_cm-1_per_GPa": 3.1, "kinetic_energy_and_motion": "P 50%, Co 38%"}, {"frequency_cm-1": 369, "symmetry": "A2″", "allowed_in": "infrared", "gruneisen_parameter": 1.97, "slope_cm-1_per_GPa": 3.5, "kinetic_energy_and_motion": "P 70%, Co 22%; stretches Co–P"}, {"frequency_cm-1": 373, "symmetry": "E′", "allowed_in": "Raman and infrared", "gruneisen_parameter": 1.97, "slope_cm-1_per_GPa": 3.5, "kinetic_energy_and_motion": "P 79%, Co 20%; stretches Co–P"}, {"frequency_cm-1": 384, "symmetry": "A1′", "allowed_in": "Raman", "gruneisen_parameter": 1.32, "slope_cm-1_per_GPa": 2.4, "kinetic_energy_and_motion": "P 99%"}, {"frequency_cm-1": 422, "symmetry": "A2″", "allowed_in": "infrared", "gruneisen_parameter": 1.9, "slope_cm-1_per_GPa": 3.8, "kinetic_energy_and_motion": "P 83%, Co 17%; stretches Co–P"}, {"frequency_cm-1": 423, "symmetry": "A2′", "allowed_in": "neither Raman nor infrared", "gruneisen_parameter": 2.06, "slope_cm-1_per_GPa": 4.2, "kinetic_energy_and_motion": "P 70%, Co 30%; stretches Co–P"}, {"frequency_cm-1": 455, "symmetry": "E′", "allowed_in": "Raman and infrared", "gruneisen_parameter": 1.89, "slope_cm-1_per_GPa": 4.1, "kinetic_energy_and_motion": "P 94%; stretches Co–P"}], "bulk_modulus_GPa": 209, "percent_change_of_axes_for_1_percent_of_volume": {"a": 0.33, "c": 0.34}}, "structure": {"cell": {"a": 6.501, "c": 3.355}, "sites": [["Mg", "1a", 0, 0, 0], ["Co", "3j", 0.5353, 0.4647, 0], ["Co", "3k", 0.1995, 0.8005, 0.5], ["P", "1c", "1/3", "2/3", 0], ["P", "3k", 0.8148, 0.1852, 0.5]], "relaxed_in": "r²SCAN", "starting_structure": "a measured one from the Crystallography Open Database"}, "ground_state": {"method": "r²SCAN", "program": "dft", "energy_above_hull_meV_per_atom": 0, "magnetic_order": "ferromagnetic", "kind_of_order_is_decided_in_this_method": false}, "notes_on_the_results": {"notes": ["If it's really a metal, free electrons largely hide the infrared lines.", "A separate calculation of its harmonic spectrum, by frozen waves, found no imaginary mode at its own wavevectors.", "The remaining notes are on the crystal's structure and ground state.", "The magnetic order is undecided, since the lowest states are too close to rank with confidence. DFT often gives a metal weak moments that the real one lacks, so this one's may not be real."]}, "run_times": {"this_property": ["r²SCAN relaxation in a fixed cell, 7 runs (11 atoms, 960 k-points, spin-polarised): from 20 s (1 step) to 43 s (4 steps) on 16 vCPUs (AMD EPYC), summing to 3.2 min.", "r²SCAN finite-difference Γ-point phonons with their ground state, 3 runs (11 atoms, 960 k-points, spin-polarised): 16 to 23 min each on 16 vCPUs, summing to 56 min.", "Together these used 16 vCPU-hours."]}}